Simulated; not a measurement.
{"fragment": "MoNI2", "formula": "MoNI2", "face": "β-Mo₂N(001)", "about": "Part of a network of reactions for the thermal atomic layer deposition of Mo2N on itself. The slab was cut from the crystal at rev-vdW-DF2's lattice (a = 4.244, c = 7.987 Å), and is 10.3 Å thick, with its lowest 67% of atoms held and Mo and N outermost. In rev-vdW-DF2 it had the lowest surface energy of 12 endings with the film's own formula, of 8 low-index faces that aren't polar, each in its smallest cell. In rev-vdW-DF2's tests of this slab with Cl, CO and an adatom, a finer k-mesh than the energies' moved an energy of adsorption by up to 0.03 eV (1.3%), a wider cell (where the site was the same) by 0.01 eV (0.4%), and more held layers by 0.01 eV (0.6%), where the percentages are of those energies' mean size. In rev-vdW-DF2 3.5% of the bulk crystal's phonon modes are imaginary, down to 125i cm⁻¹, so it may distort, though this slab didn't. By that functional's static energies this ending would take up more N wherever the film is stable, so a lone fragment here binds to a face that would probably be partly covered. Vibrations are taken on a rigid slab, so by the reduced mass the stretch of a bond to one of its N, other than H's, can be a quarter or more too low. The film is taken to be this form of the crystal, though it may grow in another, or be amorphous.", "method": "Plane-wave PAW DFT. rev-vdW-DF2 made the structures and vibrations, from starts that learned potentials proposed, and r²SCAN+rVV10, optB88-vdW and RPBE are single points on those structures. optB88-vdW is close kin to rev-vdW-DF2, so their agreement shows little, and RPBE has no dispersion, so it binds large fragments too weakly. A star marks what is adsorbed. Each fragment is alone in its cell on a clean face, where a film that grows is crowded and rough. Energies are electronic, with no zero-point energy unless they say so. The slab is Mo72N36, with its lowest 72 atoms held, in a cell of 1.08 nm² by 25 Å, with a dipole correction. Its k-mesh is 2×2 shifted for structures and 3×3 shifted for energies, which are extrapolated from a Gaussian smearing of 0.2 eV. Each energy had a search for lower electronic states. rev-vdW-DF2's also tested for a magnet, and the other methods have spin only where it found one. Free molecules and solids were relaxed in rev-vdW-DF2 too, in cells and meshes of their own, and each method has one cutoff for them and the slab. Atoms count as bonded within 1.22 times the sum of their covalent radii plus 0.1 Å, and hollows of different stacking aren't told apart. Wavenumbers are with the slab held still, so by the reduced mass the stretch of a bond to one of its atoms is too low, by up to about half where that atom is much the lighter.", "search": "The learned potential PET-MAD relaxed 112 starts, which were made by docking it at random sites. It then tried 64 changes to the lowest. Another learned potential relaxed 144 more starts. DFT relaxed 5 of the proposed structures.", "known_errors": ["Against 9 binding energies of H, O and small molecules on Ru, Rh and Ir, derived from measurements, the mean absolute error was 0.33 eV (29% of the mean size) in rev-vdW-DF2, 0.49 (43%) in r²SCAN+rVV10, 0.33 (29%) in optB88-vdW and 0.29 (25%) in RPBE. In rev-vdW-DF2, all of them were too strong. RPBE's error is mostly that of NH₃ and two alkanes, which it binds too weakly or not at all. In rev-vdW-DF2, 7 differences between them of over 0.2 eV (0.61 on average) were 25% off, and 100% had the right sign. So rev-vdW-DF2 missed our pass mark (0.2 eV and 25%, with differences under 50% off and 85% right in sign). Trends between faces are barely tested. No measured case had a halogen, a precursor or a large ligand, or was on Mo or a compound.", "In all 26 whole reactions that were checked against tabulated enthalpies (of metal halides, carbonyls and RuO₄), all four methods put the way from the gaseous precursor to the film too far uphill, by a mean 1.6 to 1.9 eV a molecule (47% to 57% of the mean size). Their spread doesn't show this error, and how it's shared among the steps is unknown.", "A random 75 early fragments were searched again, about three times as hard and from another seed. In rev-vdW-DF2 that found a state over 0.1 eV lower (3% of a mean formation energy) in 6 of them, by at most 0.8 eV. The larger ones among them had had about 50 to 65 starts on PET-MAD, where later ones have 112."], "first_starts_that_became_something_else_on_PET-MAD": {"MoNI* + I*": 34}, "formation_energy_eV": {"reaction": "Mo(solid) + 2 HI(g) + NH3(g) → MoNI2* + 2.5 H2(g)", "rev-vdW-DF2": -3.6, "r²SCAN+rVV10": -3.89, "optB88-vdW": -3.82, "RPBE": -1.94, "range": "1.95 eV, 59% of their mean size (0.29 eV without RPBE)", "signs": "agree"}, "in_rev-vdW-DF2": {"bonded": "Mo to 4 Mo; I to 2 Mo (×2); N to 2 Mo", "bonds_to_the_slab_Å": {"Mo1–Mo(s)": [2.43, 2.62, 3.03, 3.23], "I2–Mo(s)": [2.91, 2.98], "I3–Mo(s)": [2.83, 3.12], "N4–Mo(s)": [2.08, 2.1]}, "own_bonds_Å": {"Mo1–I2": 3.09, "Mo1–I3": 2.97, "Mo1–N4": 1.82}, "bader_charge_e": -1.22, "bader_charges_e": {"Mo1": 0.8, "I2": -0.43, "I3": -0.43, "N4": -1.16}, "work_function_eV": {"clean": 4.15, "with_it": 4.14}, "d_band_centre_of_the_bonded_atoms_when_clean_eV": -0.3, "largest_move_of_a_slab_atom_Å": 0.32, "wavenumbers_cm-1": "33 36 52 55 93 109 130 160 172 297 420 729", "poses_and_their_eV_above_it_on_the_structures_mesh": [["Mo to 4 Mo; I to 2 Mo (×2); N to 2 Mo", 0.0], ["Mo to 4 Mo; I to 1 Mo (×2); N to 1 Mo", 0.43]], "structure_Å": "Mo1 0.00 0.00 1.59; I2 2.18 2.12 2.15; I3 2.01 -2.09 2.26; N4 -1.79 -0.13 1.32; Mo(s) 0.77 1.35 -0.28; Mo(s) -2.23 -1.49 -0.21; Mo(s) -2.10 1.28 -0.17; Mo(s) 0.71 -1.74 -0.23; Mo(s) 3.80 1.44 -0.25; Mo(s) 3.70 -1.66 -0.34"}, "doubts": ["Some of these results are doubtful; see the notes after them."], "notes_on_the_results": {"doubts": ["In DFT 2 of its 5 starts didn't stay whole, and the lowest of those became MoNI* + I*, so this minimum may be a high and short-lived one, whose energy is no guide to how strongly the face binds it."]}, "run_times": ["a search for a fragment's poses with the learned potential PET-MAD (112 atoms): 752 s on 16 vCPUs (Intel Xeon).", "relaxations with a learned potential, and not DFT (112 atoms): 23 s on one shared H100.", "rev-vdW-DF2 relaxation of a slab, 6 runs (108 to 112 atoms): 56 to 1,066 s each on 16 vCPUs (AMD EPYC, Intel Xeon).", "rev-vdW-DF2 single point on a slab, with a search for lower electronic states, 3 runs (108 to 112 atoms): 35 to 809 s each on 16 vCPUs (AMD EPYC, Intel Xeon).", "r²SCAN+rVV10 single point on a slab, with a search for lower electronic states, 2 runs (108 to 112 atoms): 186 to 332 s each on 16 vCPUs (AMD EPYC, Intel Xeon).", "optB88-vdW single point on a slab, with a search for lower electronic states, 2 runs (108 to 112 atoms): 247 s each on 16 vCPUs (Intel Xeon).", "RPBE single point on a slab, with a search for lower electronic states, 2 runs (108 to 112 atoms): 56 to 180 s each on 16 vCPUs (AMD EPYC, Intel Xeon).", "rev-vdW-DF2 force constants of an adsorbate by finite differences in the DFT code (112 atoms): 413 s on 16 vCPUs (AMD EPYC)."]}